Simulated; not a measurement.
{"property": "core-level binding energies and their shifts (XPS)", "surface": "bare NiAl(110)", "species": "W(CO)6 (hexacarbonyltungsten), after a reaction on the surface. It is split into C5O5W (bonded to the surface's Al and Ni) and CO (bonded to the surface's Ni). Within the adsorbate 1 W–C bond opened.", "structure_from": "r²SCAN+rVV10 in our DFT code relaxed it, after a search with a learned potential. That search was for the whole adsorbate and met this product on the way, so other products may lie lower, and the barrier to it wasn't calculated. In that functional it lies at -1.93 eV from the clean slab and the free adsorbate.", "series": ["Core levels of the products of the adsorption of the metal carbonyls on bare NiAl(110), changing the metal", "Core levels of the products of the adsorption of compounds of W on bare NiAl(110), changing the ligands", "Core levels of the products of the adsorption of W(CO)6 on bare silicides and aluminides, changing the compound"], "slab": "The slab was cut from the bulk crystal, with 4 atomic layers. The lowest 2 are held at the bulk's places. Here its cell has 32 Ni, 32 Al, W, 6 C and 6 O in all, on 0.92 nm², which makes 1.08 of the added species per nm².", "definition": "A binding energy is the energy that takes one electron out of that atom's core shell, with the other electrons relaxed and the nuclei held, as in the main line of an X-ray photoelectron spectrum (XPS). It counts from the Fermi level. For a shift from a gas, the clean face's work function is added. A shift is this line less the other, so that a positive one is a higher binding energy. Its initial-state part is the change in the depth of the shell's Kohn–Sham level without a hole, and its final-state part is the rest, which is negative where the hole is better screened. Satellites, multiplets and vibrations are left out.", "method": "Plane-wave PAW DFT in VASP 6.6.1, in r²SCAN, RPBE and PBEsol, all on that one structure, with a cutoff of 450 eV, real-space projectors, Gaussian smearing of 0.15 eV, a Γ-centred 3×3 mesh, and the Coulomb kernel cut off across the vacuum. The PAW files are Ni, Al_GW, W_sv_GW, C and O. Each energy is the difference of two self-consistent total energies, with and without the hole (ΔSCF). The hole is spherical and has no spin, and the rest of the core is frozen. The runs have no spin. The electron goes to the Fermi level. Our own classical correction, for a charge and its mirror image with the calculated dipole, takes out the repulsion of the hole's periodic images. Charges are Bader's, from critic2, and count the hole's own. They're only a rough guide to a shift, since a hole makes its atom's basin swell, and the border between two atoms of one element moves easily. So a species' gain of Bader electrons overstates what the hole draws from the slab, most of all where its atom is bonded to the surface. A bond here is a distance within about 0.4 Å of the sum of two covalent radii.", "scale": "The calculation gives only differences, so each functional is made to match one measured line of each element, which no shift depends on: W 4f7/2 at 31.4 eV from the Fermi level in tungsten (as given by the X-Ray Data Booklet); O 1s at 539.9 eV in H2O gas (as given by Ozaki et al., 2016); C 1s at 290.84 eV in CH4 gas (as given by Wang and Chong, 2025); Ni 2p3/2 at 852.8 eV from the Fermi level in NiAl (as given by Hsu et al., 1988); Al 2p3/2 at 72.7 eV from the Fermi level in aluminium (as given by Preobrajenski et al., 2021).", "known_errors": "Our lab check was on faces of metals, clean and with atoms or small molecules. r²SCAN missed 19 measured shifts of the substrate's own top atoms by 0.07 eV on average, or 20% of their mean size (RPBE by 0.06 eV and PBEsol by 0.06 eV), and by 0.1 at most, and had the right sign in 15 of the 15 of 0.2 eV or more. It missed 34 binding energies by 0.20 eV on average, or 0.05% (RPBE by 0.26 eV and PBEsol by 0.27 eV), and by 0.7 at most. In a change of those from one species or surface to another it missed by 0.29 eV, or 23% of the changes' mean size. That met our own marks. It had no case like this one, with such a species on this sort of substrate, so these values' errors may be larger. A transition metal's own line in a compound is less sure: r²SCAN missed 6 measured shifts of Ti, Cr, Fe and Co between gases by 0.45 eV on average, or 18% (HSE06 by 0.30 eV). The scale of W and Al is set in a metallic crystal, and carries over to other materials less well. On such scales r²SCAN's binding energies of gases were off from measurements by -0.1 to +0.1 eV for Sn, -1.2 to -0.3 eV for Ti, -1.1 to -0.3 eV for Cr, +0.3 to +0.4 eV for Fe and +0.2 to +0.9 eV for Co (at most 0.3%), and no other element was tested. A distance between such a line and another element's has that error too, and shifts between like compounds should be surer. On the molecules by which we chose the PAW files, r²SCAN's shifts differed on average from those of all-electron PySCF, whose whole core relaxes, by 0.07 eV for W (1%; 4 molecules; 0.03 eV in the final-state part alone), 0.03 eV for O (2%; 8 molecules; 0.05 eV in the final-state part alone), 0.05 eV for C (1%; 10 molecules; 0.03 eV in the final-state part alone), 0.08 eV for Ni (8%; 3 molecules; 0.23 eV in the final-state part alone) and 0.15 eV for Al (6%; 6 molecules; 0.09 eV in the final-state part alone). In tests on Al, Cu or Ru, a line moved by 0.02 eV on average and 0.07 at most with the holes twice as far apart, at the same coverage (6 holes, in PBEsol); by 0.01 eV on average and 0.02 at most with a finer k-mesh (6 holes, in PBEsol); by 0.04 eV on average and 0.14 at most with a cutoff of 600 eV and exact projectors (6 holes, in r²SCAN). At the top of a tall species the holes' distance moved one by 0.11 eV. No thicker slab of a metal was tested. No shift of a surface species from a free molecule was checked against measurements, and such a one also has the error of the face's vacuum level. The lines are for this coverage, and include the field of the species in the other cells. In three PBEsol tests outside metals, a quarter of the coverage moved a line by 0.14 to 0.37 eV, or 14 to 27% of the species' change to the vacuum level. A line also depends on its structure: bonds 0.02 Å shorter moved one molecule's Hf 4f by 0.22 eV.", "substrate": {"about": "Its own lines are of a hole in a supercell of 128 atoms of the bulk crystal, at the slab's calculated lattice. The scales' crystals have lattices of their own, so even a pure metal's line can differ a little from the one that sets its scale.", "binding_energy_eV": {"Ni 2p3/2": {"r²SCAN": 852.87, "RPBE": 852.87, "PBEsol": 852.87}, "Al 2p3/2": {"r²SCAN": 72.42, "RPBE": 72.48, "PBEsol": 72.46}}, "clean_face's_work_function_eV": {"r²SCAN": 4.83, "RPBE": 4.62, "PBEsol": 4.81}, "work_function_with_the_species_in_r²SCAN_eV": 5.17}, "lines": [{"line": "W 4f7/2", "atom": "W1", "which_is": "W in C5O5W, bonded to 5 C, and to Al and Ni of the surface", "atoms_like_it_with_itself": 1, "bond_lengths_ang": {"C": [1.99, 2.04, 2.05, 2.05, 2.07], "surface Al": [2.83], "surface Ni": [2.87]}, "height_over_the_clean_face's_outermost_heavy_atom_ang": 2.3, "binding_energy_eV": {"r²SCAN": 31.34, "RPBE": 31.36, "PBEsol": 31.33}, "in_r²SCAN": {"bader_charge_without_and_with_the_hole_e": [1.25, 0.87], "species'_gain_of_bader_electrons_with_the_hole": 0.96, "correction_for_the_hole's_images_already_included_eV": -0.02}}, {"line": "O 1s", "atom": "O2", "which_is": "O in C5O5W, bonded to C, and to Al of the surface", "atoms_like_it_with_itself": 1, "bond_lengths_ang": {"C": [1.23], "surface Al": [1.97]}, "height_over_the_clean_face's_outermost_heavy_atom_ang": 2.0, "binding_energy_eV": {"r²SCAN": 531.78, "RPBE": 531.75, "PBEsol": 531.89}, "in_r²SCAN": {"bader_charge_without_and_with_the_hole_e": [-1.31, -0.84], "species'_gain_of_bader_electrons_with_the_hole": 0.84, "correction_for_the_hole's_images_already_included_eV": 0.0}}, {"line": "C 1s", "atom": "C3", "which_is": "C in CO, bonded to O, and to Ni of the surface", "atoms_like_it_with_itself": 1, "bond_lengths_ang": {"O": [1.15], "surface Ni": [1.75]}, "height_over_the_clean_face's_outermost_heavy_atom_ang": 1.8, "binding_energy_eV": {"r²SCAN": 286.13, "RPBE": 285.95, "PBEsol": 286.17}, "in_r²SCAN": {"bader_charge_without_and_with_the_hole_e": [0.89, 0.19], "species'_gain_of_bader_electrons_with_the_hole": 1.12, "correction_for_the_hole's_images_already_included_eV": 0.0}}, {"line": "C 1s", "atom": "C4", "which_is": "C in C5O5W, bonded to O and W, and to Ni of the surface", "atoms_like_it_with_itself": 1, "bond_lengths_ang": {"O": [1.23], "W": [2.07], "surface Ni": [1.94]}, "height_over_the_clean_face's_outermost_heavy_atom_ang": 1.8, "binding_energy_eV": {"r²SCAN": 285.5, "RPBE": 285.41, "PBEsol": 285.63}, "in_r²SCAN": {"bader_charge_without_and_with_the_hole_e": [0.42, -0.28], "species'_gain_of_bader_electrons_with_the_hole": 1.08, "correction_for_the_hole's_images_already_included_eV": 0.0}}, {"line": "O 1s", "atom": "O5", "which_is": "O in CO, bonded to C", "atoms_like_it_with_itself": 1, "bond_lengths_ang": {"C": [1.15]}, "height_over_the_clean_face's_outermost_heavy_atom_ang": 2.9, "binding_energy_eV": {"r²SCAN": 532.33, "RPBE": 532.27, "PBEsol": 532.37}, "in_r²SCAN": {"bader_charge_without_and_with_the_hole_e": [-1.14, -0.72], "species'_gain_of_bader_electrons_with_the_hole": 1.04, "correction_for_the_hole's_images_already_included_eV": -0.01}}, {"line": "C 1s", "atom": "C6", "which_is": "C in C5O5W, bonded to O and W", "atoms_like_it_with_itself": 4, "bond_lengths_ang": {"O": [1.15], "W": [2.05]}, "height_over_the_clean_face's_outermost_heavy_atom_ang": 2.7, "binding_energy_eV": {"r²SCAN": 285.99, "RPBE": 285.83, "PBEsol": 286.05}, "in_r²SCAN": {"bader_charge_without_and_with_the_hole_e": [0.77, 0.13], "species'_gain_of_bader_electrons_with_the_hole": 0.93, "correction_for_the_hole's_images_already_included_eV": 0.0}}, {"line": "O 1s", "atom": "O7", "which_is": "O in C5O5W, bonded to C", "atoms_like_it_with_itself": 4, "bond_lengths_ang": {"C": [1.15]}, "height_over_the_clean_face's_outermost_heavy_atom_ang": 3.1, "binding_energy_eV": {"r²SCAN": 532.42, "RPBE": 532.35, "PBEsol": 532.44}, "in_r²SCAN": {"bader_charge_without_and_with_the_hole_e": [-1.14, -0.73], "species'_gain_of_bader_electrons_with_the_hole": 0.82, "range_of_the_like_atoms'_initial-state_shifts_from_this_one_eV": [-0.03, 0.14], "correction_for_the_hole's_images_already_included_eV": -0.02}}, {"line": "Ni 2p3/2", "atom": "Ni8", "which_is": "surface Ni bonded to 6 Al and 4 Ni, and to C of the species", "atoms_like_it_with_itself": 1, "bond_lengths_ang": {"Al": [2.47, 2.52, 2.52, 2.53, 2.54, 2.56], "Ni": [2.83, 2.83, 2.92, 2.92], "species C": [1.94]}, "height_over_the_clean_face's_outermost_heavy_atom_ang": 0.0, "binding_energy_eV": {"r²SCAN": 853.21, "RPBE": 853.19, "PBEsol": 853.18}, "shifts": [{"from": "the substrate's own line", "eV": {"r²SCAN": 0.34, "RPBE": 0.31, "PBEsol": 0.3}, "initial-state_part_in_r²SCAN_eV": 0.25, "final-state_part_in_r²SCAN_eV": 0.09}], "in_r²SCAN": {"bader_charge_without_and_with_the_hole_e": [-1.18, -0.53], "correction_for_the_hole's_images_already_included_eV": 0.0}}, {"line": "Ni 2p3/2", "atom": "Ni9", "which_is": "surface Ni bonded to 6 Al and 4 Ni, and to C of the species", "atoms_like_it_with_itself": 1, "bond_lengths_ang": {"Al": [2.5, 2.52, 2.52, 2.53, 2.54, 2.55], "Ni": [2.81, 2.9, 2.9, 2.91], "species C": [1.75]}, "height_over_the_clean_face's_outermost_heavy_atom_ang": 0.0, "binding_energy_eV": {"r²SCAN": 853.73, "RPBE": 853.68, "PBEsol": 853.65}, "shifts": [{"from": "the substrate's own line", "eV": {"r²SCAN": 0.86, "RPBE": 0.8, "PBEsol": 0.78}, "initial-state_part_in_r²SCAN_eV": 0.94, "final-state_part_in_r²SCAN_eV": -0.08}], "in_r²SCAN": {"bader_charge_without_and_with_the_hole_e": [-1.21, -0.53], "correction_for_the_hole's_images_already_included_eV": 0.0}}, {"line": "Al 2p3/2", "atom": "Al10", "which_is": "surface Al bonded to 6 Ni and 3 Al, and to O of the species", "atoms_like_it_with_itself": 1, "bond_lengths_ang": {"Ni": [2.41, 2.49, 2.53, 2.55, 2.61, 2.62], "Al": [2.78, 2.97, 2.98], "species O": [1.97]}, "height_over_the_clean_face's_outermost_heavy_atom_ang": 0.1, "binding_energy_eV": {"r²SCAN": 72.94, "RPBE": 72.96, "PBEsol": 72.93}, "shifts": [{"from": "the substrate's own line", "eV": {"r²SCAN": 0.52, "RPBE": 0.48, "PBEsol": 0.48}, "initial-state_part_in_r²SCAN_eV": 0.58, "final-state_part_in_r²SCAN_eV": -0.06}], "in_r²SCAN": {"bader_charge_without_and_with_the_hole_e": [1.82, 0.43], "correction_for_the_hole's_images_already_included_eV": 0.0}}, {"line": "Ni 2p3/2", "atom": "Ni11", "which_is": "surface Ni bonded to 6 Al and 4 Ni, and to W of the species", "atoms_like_it_with_itself": 1, "bond_lengths_ang": {"Al": [2.4, 2.4, 2.47, 2.49, 2.51, 2.51], "Ni": [2.8, 2.81, 2.9, 2.92], "species W": [2.87]}, "height_over_the_clean_face's_outermost_heavy_atom_ang": -0.1, "binding_energy_eV": {"r²SCAN": 852.58, "RPBE": 852.57, "PBEsol": 852.57}, "shifts": [{"from": "the substrate's own line", "eV": {"r²SCAN": -0.29, "RPBE": -0.3, "PBEsol": -0.3}, "initial-state_part_in_r²SCAN_eV": -0.34, "final-state_part_in_r²SCAN_eV": 0.05}], "in_r²SCAN": {"bader_charge_without_and_with_the_hole_e": [-1.7, -0.88], "correction_for_the_hole's_images_already_included_eV": 0.0}}, {"line": "Al 2p3/2", "atom": "Al12", "which_is": "surface Al bonded to 6 Ni and 4 Al, and to W of the species", "atoms_like_it_with_itself": 1, "bond_lengths_ang": {"Ni": [2.45, 2.48, 2.49, 2.56, 2.57, 2.58], "Al": [2.85, 2.92, 2.95, 2.97], "species W": [2.83]}, "height_over_the_clean_face's_outermost_heavy_atom_ang": 0.1, "binding_energy_eV": {"r²SCAN": 72.38, "RPBE": 72.45, "PBEsol": 72.46}, "shifts": [{"from": "the substrate's own line", "eV": {"r²SCAN": -0.05, "RPBE": -0.02, "PBEsol": 0.0}, "initial-state_part_in_r²SCAN_eV": 0.1, "final-state_part_in_r²SCAN_eV": -0.15}], "in_r²SCAN": {"bader_charge_without_and_with_the_hole_e": [1.55, -0.07], "correction_for_the_hole's_images_already_included_eV": 0.0}}], "agreement_of_the_functionals": {"shifts_whose_sign_they_agree_on": 4, "shifts_whose_sign_they_disagree_on": 0, "other_shifts_within_0.1_eV_of_zero_in_one_or_more": 1, "their_mean_span": "0.04 eV, or 10% of the shifts' mean size"}, "clean_face's_top_atoms'_binding_energies_in_r²SCAN_eV": ["Al bonded to 6 Ni and 4 Al, 0.0 Å deep: 72.25", "Ni bonded to 6 Al and 4 Ni, 0.2 Å deep: 852.50", "Al bonded to 8 Ni and 6 Al, 2.1 Å deep: 72.27", "Ni bonded to 8 Al and 6 Ni, 2.1 Å deep: 852.83"], "structure": {"about": "In Å, with z along the outward normal. The atoms with lines are numbered, and the rest of the species and the slab's nearest atoms follow.", "cell_ang": [[11.43, 0.0, 0.0], [-5.715, 8.082, 0.0], [0.0, 0.0, 22.0]], "atoms": ["W1 0.00 0.00 0.00", "O2 -2.55 1.92 -0.28", "C3 4.45 0.41 -0.53", "C4 -1.68 1.09 -0.53", "O5 4.52 0.49 0.61", "C6 1.18 1.64 0.36", "O7 -1.39 -2.73 0.85", "Ni8 -1.44 0.34 -2.30", "Ni9 4.38 0.31 -2.27", "Al10 -2.88 2.41 -2.17", "Ni11 1.48 0.30 -2.44", "Al12 0.06 -1.74 -2.23", "O 1.88 2.44 0.79", "C 1.62 -1.03 0.71", "O 2.48 -1.63 1.17", "C -0.64 0.40 1.84", "O -1.06 0.65 2.88", "C -0.93 -1.77 0.41", "Al 0.04 0.30 -4.36", "Al 2.92 0.29 -4.36", "Ni -4.25 4.36 -2.52", "Al -2.78 0.29 -4.37", "Al 0.10 2.34 -2.31", "Ni -1.39 -3.73 -2.52", "Ni -1.36 4.34 -2.52", "Al 5.78 2.38 -2.34", "Al 2.91 -1.76 -2.34", "Al 2.92 2.36 -2.36", "Al 5.80 -1.76 -2.32", "Al -2.86 -1.74 -2.34", "Al 5.75 0.30 -4.39", "Ni -4.25 0.30 -2.53", "Ni -1.36 -1.72 -4.37", "Ni 1.47 -1.71 -4.39", "Ni -4.22 2.31 -4.40", "Ni -1.40 2.31 -4.33", "Ni 1.47 2.30 -4.40", "Ni 4.35 2.29 -4.39", "Ni 4.35 -1.70 -4.38", "Al -5.67 4.33 -4.42", "Al -2.80 4.35 -4.41"]}, "run_times": ["the ground state of a slab in VASP, in PBEsol and then RPBE and then r²SCAN (77 atoms): 1,003 s on 16 vCPUs (Intel Xeon).", "a core hole of a slab in VASP, in PBEsol and then RPBE and then r²SCAN, 12 runs (77 atoms): 968 to 2,103 s each on 16 vCPUs (AMD EPYC, Intel Xeon)."]}